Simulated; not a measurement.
{"formula": "LaGaO3", "space_group": "Pnma", "property": "the elastic constants, and the bulk, shear and Young's moduli", "method": {"name": "small strains, starting from the crystal as relaxed in rVV10", "program": "VASP 6.6.1", "run_in": "rVV10", "as_run": ["VASP strained the relaxed crystal, in rVV10."], "in_general": "The cell is strained slightly along each independent direction, its atoms are relaxed, and the elastic constants are read from the stresses, in the ground state's own method and magnetic order. The moduli are Hill's means for a dense polycrystal at 0 K. They say how a perfect crystal gives at first, and nothing of when it yields or breaks. Our DFT code, VASP or ABINIT gives the forces and stresses, and our own scripts fit the constants to them. Outside our DFT code they also relax the atoms, and they correct VASP's stress for its cutoff."}, "notes": ["VASP strained the relaxed crystal, in rVV10."], "structure": {"cell": {"a": 5.606, "b": 7.921, "c": 5.6}, "sites": [["La", "4c", 0.0308, 0.25, 0.4933], ["Ga", "4a", 0, 0, 0], ["O", "4c", -0.0137, 0.25, 0.9242], ["O", "8d", 0.2168, 0.5407, 0.7174]], "relaxed_in": "rVV10", "starting_structure": "a measured one from the Crystallography Open Database"}, "values": {"bulk_modulus_in_GPa": 154, "shear_modulus_in_GPa": 74, "Young's_modulus_in_GPa": 192}, "notes_on_the_results": {"notes": ["Elastic constants in GPa (atoms relaxed under strains of about 1%, x along a and y in the plane of a and b): C₁₁ = 223, C₁₂ = 101, C₁₃ = 100, C₂₂ = 237, C₂₃ = 128, C₃₃ = 276, C₄₄ = 86.6, C₅₅ = 62.2, C₆₆ = 93.3.", "A polycrystal, by Hill's mean: bulk modulus 154 GPa, shear modulus 74.3 GPa, Young's modulus 192 GPa, Poisson's ratio 0.29."]}, "run_times": {"this_calculation": ["The learned potential PET-OMat, finite-difference Hessian to precondition DFT's relaxation, 7 runs (20 atoms): 9 to 11 s each on 4 vCPUs (AMD EPYC), summing to 68 s.", "VASP, rVV10 relaxation in a fixed cell for the elastic constants, 7 runs (20 atoms, 72 k-points): from 5.0 min to 9.3 min (both of those: 3 steps) on 32 vCPUs, summing to 47 min.", "Together these used 25 vCPU-hours."]}}